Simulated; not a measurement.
{"formula": "FeO(OH)", "space_group": "Pnma", "property": "Bader charges", "method": {"name": "r²SCAN+U (U = 2.5 eV on Fe), with Bader's analysis of the density", "program": "our DFT code", "known_error": "In our tests on over 100 crystals, our DFT code's and VASP's mean charges of an element differed by 0.01 e in the median, and by about 0.3 e at most, in perchlorates, where our DFT code's match a calculation with all the electrons."}, "notes": ["A Bader charge is not an oxidation state: in a salt it's usually smaller, and in an alloy it also counts how the atoms share the space.", "Our own script averages the atoms' charges, and gives any maximum of the density on a bond between two like atoms of a non-metal or metalloid to those atoms.", "The remaining notes are on the crystal's structure and ground state.", "In our tests on oxides, the gap in r²SCAN with a U missed measured ones by 0.5 eV on average, and was about as often too wide as too narrow.", "r²SCAN+U can choose the wrong magnetic order, or give one to a crystal that really has none."], "structure": {"cell": {"a": 9.986, "b": 3.027, "c": 4.615}, "sites": [["Fe", "4c", 0.1464, 0.25, 0.0522], ["O", "4c", 0.3013, 0.25, 0.8001], ["O", "4c", 0.4458, 0.25, 0.3038], ["H", "4c", 0.414, 0.25, 0.1021]], "relaxed_in": "r²SCAN+U (U = 2.5 eV on Fe)", "starting_structure": "a measured one from the Crystallography Open Database"}, "values": {"mean_charges_e": {"Fe": 1.94, "O": -1.28, "H": 0.62}, "mean_basin_volumes_Å3": {"Fe": 7.7, "O": 12.8, "H": 1.6}}, "ground_state": {"method": "r²SCAN+U", "program": "our DFT code", "energy_above_hull_meV_per_atom": 0, "magnetic_order": "antiferromagnetic"}, "run_times": {"this_property": ["Our DFT code, r²SCAN+U single point with Bader charges (16 atoms, 288 k-points, spin-polarised): 46 s on 16 vCPUs (AMD EPYC)."]}}